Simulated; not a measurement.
{"formula": "BaCaAuSb", "space_group": "F-43m", "property": "piezoelectric response", "method": {"name": "r²SCAN+rVV10, from the Berry phases and stresses of strained cells, the Born charges and the vibrations at Γ, at 0 K, with the response to a field in r²SCAN", "program": "dft", "known_error": "In our tests of r²SCAN on three crystals like wurtzite, d₃₃ was 2 to 20% from the measured one, and a soft crystal's coefficients, or those whose electrons' and atoms' parts largely cancel, can be much further off."}, "notes": ["The coefficients are the independent ones of one domain, in Voigt's notation, with x along a and y in the plane of a and b. e is for a held strain, and d for a free crystal. Both change sign in the inverted crystal.", "The values leave out spin–orbit coupling.", "The remaining notes are on the crystal's structure and ground state.", "Without spin–orbit coupling, a narrow gap in r²SCAN+rVV10 of a compound of Sb, Te, Hg or Tl can be too wide as well as too narrow."], "caution": "Some of these results are doubtful; see the notes after them.", "structure": {"cell": {"a": 7.86}, "sites": [["Ba", "4a", 0, 0, 0], ["Ca", "4b", 0.5, 0.5, 0.5], ["Au", "4c", 0.25, 0.25, 0.25], ["Sb", "4d", 0.75, 0.75, 0.75]], "relaxed_in": "r²SCAN+rVV10", "starting_structure": "a calculated one from the Alexandria database"}, "values": {"largest_longitudinal_e_C_per_m2": 0.19, "largest_longitudinal_d_pC_per_N": null, "largest_shear_d_pC_per_N": null, "size_of_hydrostatic_d_pC_per_N": 0.0, "largest_longitudinal_g_mV_m_per_N": null, "largest_thickness_coupling_k2_percent": 0.2, "largest_shear_thickness_coupling_k2_percent": null, "largest_clamped_film_e31f_C_per_m2": 0.29, "largest_harvesting_figure_GPa": 0.29, "e_C_per_m2": {"e14": 0.16}, "d_pC_per_N": null, "elastic_constants_GPa": {"C11": 84.2, "C12": 21.8, "C44": 7.9}}, "ground_state": {"method": "r²SCAN+rVV10", "program": "dft", "energy_above_hull_meV_per_atom": 87, "magnetic_order": "none"}, "notes_on_the_results": {"notes": ["Strain coefficient, for a free crystal, as calculated but too unsure to count: d₁₄ = 20.9 pC/N.", "The longitudinal e is largest in size along [111], at +0.19 C/m². Of that, +0.14 comes from the electrons with the atoms held, and +0.05 from the atoms' shifts, to which the vibration at 46 cm⁻¹ (60% Au, 18% Sb and 14% Ba, by kinetic energy) gives +0.41.", "A plate's most nearly longitudinal thickness vibration has a coupling k² of up to 0.2%, with the plate's normal along [111]. Along it, the static permittivity with the cell held is 32.8, and the stiffness against stretching is 53 GPa. A shear thickness vibration's k² is too unsure to count as a result, since a small error in the forces would change it by more than a quarter.", "In a film that its substrate holds in the plane, the transverse coefficient e₃₁,f, which is the charge on its faces for a stretch in the plane, is up to 0.29 C/m² in size, with the film's normal along (x, y, z) = (0.38, 0.38, 0.84). With that normal, e₃₁,f is −0.29 C/m² for a stretch along (x, y, z) = (0.71, −0.71, 0.00), against −0.10 for one across that. Of the −0.29, −0.21 comes from the electrons with the atoms held, and −0.08 from the atoms' shifts, to which the vibration at 46 cm⁻¹ (60% Au, 18% Sb and 14% Ba, by kinetic energy) gives −0.63. The harvesting figure e₃₁,f²/ε is up to 0.29 GPa, with the normal along (x, y, z) = (0.38, 0.38, 0.84), where the film's relative permittivity is 33.0.", "The strain coefficients d are too unsure to count one by one, since together they would change by more than a quarter with C₁₁, C₂₂, … C₆₆ each 1 GPa stiffer and the vibrations stiffer by their likely error. Most of that change comes from the vibrations, the lowest of which is at 46 cm⁻¹. So stiffened, the largest longitudinal d would be 8.8 pC/N, a plate's largest voltage coefficient g would be 30.2 mV m/N and the largest shear coefficient would be 15.2 pC/N. The crystal isn't polar, so an equal pressure on all sides gives no polarisation.", "Those oversensitive figures came out as follows: the shear k² 1.2%, the largest longitudinal d 12.0 pC/N, a plate's largest g 40.9 mV m/N and the largest shear coefficient 20.9 pC/N.", "A run warned that its k-mesh is coarse for the Berry phase, since the states at two neighbouring points overlap by only 0.71. So e and the figures that follow from it may be off, by an amount that we haven't tested."]}, "run_times": {"this_property": ["r²SCAN+rVV10 finite-difference Γ-point phonons with their ground state (4 atoms, 6×6×6 k-mesh): 47 s on 4 vCPUs (Intel Xeon).", "r²SCAN DFPT permittivity and Born charges with their ground state (4 atoms, 6×6×6 k-mesh, 14×14×14 k-mesh for the density and further k-points of its own for the field's response): 4.2 min on 4 vCPUs (Intel Xeon).", "r²SCAN+rVV10 single point with Berry-phase polarisation, 3 runs (4 atoms, 6×6×6 k-mesh): 9 to 14 s each on 4 vCPUs (Intel Xeon), summing to 37 s.", "Together these used 23 vCPU-minutes."]}}